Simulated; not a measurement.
{"formula": "AgTaS3", "space_group": "Cmcm", "property": "point defect", "of": {"defect": "Ag vacancy"}, "method": {"name": "HSE06 supercell at one k-point, with the atoms held where r²SCAN left them after a search in PBEsol, and corrected for its size", "program": "VASP 6.6.1, with our DFT code for the band gap and the permittivities, and pydefect 0.10.1 for the correction", "known_error": "This sort of defect wasn't checked systematically, but donors' levels deeper than 0.1 eV were 0.3 eV from measured ones on average, and anion vacancies' 0.5 eV; those tests had no host whose gap r²SCAN closes."}, "notes": ["Charges from +1 to −1 were calculated, in a supercell of 50 atoms whose images lie 10.3 Å apart. There, at one mean-value k-point, away from Γ, VASP relaxed nine defect structures with PBEsol, and then, with r²SCAN, the best at each charge that the defect held. A relaxation stops, often at its first step in the second functional, once it is predicted to gain under 4 meV more in the first or 8 meV in the second, and that gain is counted. One that runs out of steps may have up to 50 meV left. The size correction (after Kumagai and Oba) uses a static permittivity of 12 to 20 by axis, from our DFT code's perturbation theory with r²SCAN. That functional gives this crystal next to no gap, so the permittivity is a rough one, from a coarse k-mesh that avoids the points of high symmetry, and with the response to a field in HSE06.", "A shallow level's depth isn't the hybrid's own, since the model takes its mass and permittivity from the study in r²SCAN.", "The values leave out spin–orbit coupling.", "The remaining notes are on the crystal's structure and ground state.", "A real form can lie above another if it is made at high pressure or temperature. DFT can also misrank two forms, as r²SCAN puts rutile above anatase, and hcp Co above bcc.", "r²SCAN puts Cu's and Ag's filled d levels too high, so such a compound's gap is typically 0.6 to 1.1 eV too narrow, and can close."], "caution": "Some of these results are doubtful; see the notes after them.", "structure": {"cell": {"a": 3.387, "b": 14.139, "c": 7.781}, "sites": [["Ag", "4a", 0, 0, 0], ["Ta", "4c", 0, 0.2627, 0.25], ["S", "4c", 0, 0.8962, 0.25], ["S", "8f", 0, 0.3266, 0.5707]], "relaxed_in": "r²SCAN", "starting_structure": "a measured one from the Crystallography Open Database"}, "values": {"host_band_gap_eV": 0.39, "stable_charges": [0, -1], "transition_levels": [{"charges": "0/-1", "above_valence_band_eV": 0.02, "below_conduction_band_eV": 0.36, "kind": "shallow acceptor"}]}, "ground_state": {"method": "r²SCAN", "program": "our DFT code", "energy_above_hull_meV_per_atom": 11, "magnetic_order": "none"}, "notes_on_the_results": {"notes": ["VASP then ran HSE06 on two of the defect's structures and on the perfect cell, with the atoms held. Those are the states that were stable in r²SCAN or might become so, and the hybrid hasn't tested any other charge. The valence-band top is the perfect cell's highest level, moved by r²SCAN's step from its k-point to the true top, and the gap of 0.4 eV is HSE06's by our DFT code.", "As the Fermi level rises through the gap, the defect's charge goes from 0 to −1. (0/−1) is shallow: no deeper state of its hole was found, and a hydrogen-like model with a calculated band mass of 0.42 free-electron masses binds it by roughly 0.024 eV. No positive state was found to be stable in the gap.", "Counting from the valence-band top, the study from r²SCAN's energies, in the same gap, has (0/−1) shallow, about 0.024 eV from the valence-band top by a hydrogen-like model.", "At a charge of −1, its 2 nearest S (at first 2.44 Å away) move about 0.05 Å inwards.", "With so narrow a gap in r²SCAN the bands are far from parabolic, so the band mass is rough, and so is a shallow level's depth.", "In r²SCAN the crystal's bands meet or nearly do, so its step to the valence-band top is rough.", "The remaining notes are on the crystal's structure and ground state.", "The crystal lies 11 meV per atom above another structure of this formula, one from our own calculations in space group P-1."]}, "run_times": {"this_property": ["Our DFT code, r²SCAN single point (10 atoms, 60 k-points): 10 s on 4 vCPUs (Intel Xeon).", "Our DFT code, HSE06 single point with band energies, 2 runs (10 atoms, 80 k-points): 31 s (bands at 1 k-point) and 58 s (bands at 6 k-points) on 16 vCPUs (AMD EPYC).", "Our DFT code, HSE06 single point (10 atoms, 80 k-points): 23 s on 16 vCPUs (AMD EPYC).", "Our DFT code, r²SCAN single point with band energies (10 atoms, 108 k-points, bands at 4 k-points): 14 s on 4 vCPUs (Intel Xeon).", "Our DFT code, r²SCAN DFPT permittivity and Born charges with their ground state, stopped by an error (10 atoms, 60 k-points): 3.4 min on 16 vCPUs (Intel Xeon).", "Our DFT code, HSE06 DFPT permittivity and Born charges with their ground state (10 atoms, 60 k-points): 7.6 min on 32 vCPUs (AMD EPYC).", "Our DFT code, r²SCAN DFPT Γ-point phonons with their ground state (10 atoms, 60 k-points): 8.9 min on 16 vCPUs (Intel Xeon).", "pydefect, finite-size charge corrections, 9 runs: 2 to 3 s each on 4 vCPUs (AMD EPYC), summing to 22 s.", "Its runs, timed or not, include those on the perfect crystal, and the semilocal search for the defect's structures."]}}